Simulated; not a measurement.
{"formula": "Li3PmHo2Te6", "space_group": "C2/m", "property": "effective masses", "method": {"name": "r²SCAN+rVV10 without spin–orbit coupling or phonons, as the bare bands' conductivity masses, averaged over each edge's carriers at 300 K", "program": "Our DFT code and BoltzTraP2 26.3.1", "known_error": "We have no test with 4f electrons in the core, and in our tests against HSE06 with spin–orbit coupling, r²SCAN's mean masses were 8% off for the electrons of 12 semiconductors and 13% off for the holes of nine, which were mostly too light."}, "notes": ["A carrier's mass is the harmonic mean over directions.", "The distance to the next band is the least at one k-point, among the states within 0.1 eV of the edge.", "Spin–orbit coupling on its heavy atoms can change the masses markedly.", "Real 4f levels, which are left out, can lie within the gap, and then take the place of a band edge.", "Coordinates of k are in the reciprocal axes of the conventional cell.", "The remaining notes are on the crystal's structure and ground state.", "Pm and Ho are calculated as trivalent, with their 4f electrons held in the core, so those moments and levels are left out. Their PAW files are pslibrary's, regenerated with an added f projector that was set by agreement with VASP.", "Without spin–orbit coupling, a narrow gap in r²SCAN+rVV10 of a compound of Sb, Te, Hg or Tl can be too wide as well as too narrow.", "With spin–orbit coupling a gap in r²SCAN+rVV10 is usually too narrow, so it needn't be nearer the real one than the gap without.", "The ground state's values with spin–orbit coupling are our DFT code's without it, plus the changes that VASP finds in r²SCAN, since our DFT code can't add it with our PAW files that hold 4f electrons in the core."], "caution": "The crystal's structure or ground state is in some doubt; see the notes after the results.", "structure": {"cell": {"a": 7.511, "b": 13.011, "c": 7.451, "beta": 109.59}, "sites": [["Li", "2a", 0, 0, 0], ["Li", "4g", 0, 0.3346, 0], ["Pm", "2d", 0, 0.5, 0.5], ["Ho", "4h", 0, 0.1668, 0.5], ["Te", "4i", 0.2445, 0, 0.7565], ["Te", "8j", 0.2445, 0.1704, 0.2443]], "relaxed_in": "r²SCAN+rVV10", "starting_structure": "a calculated one from the Alexandria database"}, "values": {"electron_mass_mₑ": 0.39, "electron_masses_by_direction_mₑ": {"along a": 0.36, "along b": 0.36, "normal to the ab plane": 0.47}, "electron_density_of_states_mass_mₑ": 1.1, "effective_density_of_conduction_states_at_300_K_per_cm3": 2.7e+19, "conduction_bottom_at": "zone-boundary point k = (0.5, 0.5, −0.5)", "distance_to_the_next_conduction_band_eV": 0.39, "hole_mass_mₑ": 0.56, "hole_masses_by_direction_mₑ": {"normal to the ab plane": 0.27, "along b": 1.2, "along a": 1.2}, "hole_density_of_states_mass_mₑ": 1.4, "effective_density_of_valence_states_at_300_K_per_cm3": 4.4e+19, "valence_top_at": "Γ", "distance_to_the_next_valence_band_eV": 0.0}, "ground_state": {"method": "r²SCAN+rVV10", "program": "our DFT code", "energy_above_hull_meV_per_atom": 0, "magnetic_order_without_4f_moments": "none"}, "notes_on_the_results": {"notes": ["The remaining notes are on the crystal's structure and ground state.", "The ground state's band edges weren't searched for again with spin–orbit coupling, so its gap with that may be too wide."]}, "run_times": {"this_property": ["Our DFT code, r²SCAN+rVV10 single point with band energies, 6 runs (12 atoms, 3×3×3 k-mesh): from 12 s (bands at 260 k-points) to 44 s (bands at 320 k-points) on 16 vCPUs, summing to 2.7 min.", "BoltzTraP2, band interpolation and Boltzmann transport (12 atoms, 5 bands, 663 irreducible k-points): 25 s on 4 vCPUs (AMD EPYC).", "Together these used 44 vCPU-minutes."]}}